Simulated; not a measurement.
{"formula": "Cs2TeI4Br2", "space_group": "I4/mmm", "property": "lattice thermal conductivity", "of": {"temperature_K": 300}, "method": {"name": "harmonic phonons by finite displacements in r²SCAN+rVV10", "program": "Our DFT code for the forces and phonopy 4.13 for the interpolation, with our own scripts for the force constants and sums", "known_error": "In our tests of r²SCAN, 11 of 136 crystals with a measured structure had an imaginary mode, and in 7 crystals whose lowest mode was at 20i to 73i cm⁻¹, VASP's lay within 9 cm⁻¹ of it."}, "notes": ["The values leave out spin–orbit coupling.", "The remaining notes are on the crystal's structure and ground state.", "The gap of a halide in r²SCAN+rVV10 is typically 25 to 35% too narrow, by our tests.", "With spin–orbit coupling a gap in r²SCAN+rVV10 is usually too narrow, so it needn't be nearer the real one than the gap without."], "caution": "Some of these results are doubtful; see the notes after them.", "structure": {"cell": {"a": 8.169, "c": 11.219}, "sites": [["Cs", "4d", 0, 0.5, 0.25], ["Te", "2a", 0, 0, 0], ["I", "8h", 0.2547, 0.2547, 0], ["Br", "4e", 0, 0, 0.2426]], "relaxed_in": "r²SCAN+rVV10", "starting_structure": "a calculated one from the Open Quantum Materials Database"}, "values": {"conductivity_W_per_m_K": null}, "ground_state": {"method": "r²SCAN+rVV10", "program": "our DFT code", "energy_above_hull_meV_per_atom": 8, "magnetic_order": "none"}, "notes_on_the_results": {"notes": ["No conductivity was calculated, since the Boltzmann equation needs every phonon to be real.", "There are imaginary modes at 1 of the 4 wavevectors that were calculated. The lowest calculated mode is 11i cm⁻¹ at Γ. It has 48% of its kinetic energy on I, 29% on Br and 23% on Cs. Br moves furthest. So the crystal would probably distort at 0 K, unless zero-point motion prevents it. Heat can make such a structure stable, which harmonic phonons can't show.", "The remaining notes are on the crystal's structure and ground state.", "The crystal's relaxation began in space group I4/m with 9 atoms in the primitive cell, and ended within 0.03 Å of the higher symmetry of space group I4/mmm."]}, "run_times": {"this_property": ["Our DFT code, r²SCAN+rVV10 single point (9 atoms, 4×4×4 k-mesh): 8 s on 4 vCPUs (AMD EPYC).", "Our DFT code, r²SCAN+rVV10 single point, 25 runs: from 6 s (9 atoms, 4×4×4 k-mesh) to 37 s (18 atoms, 32 k-points) on 16 vCPUs, summing to 8.7 min.", "Our DFT code, r²SCAN DFPT permittivity and Born charges with their ground state (9 atoms, 4×4×4 k-mesh, further k-points of its own for the field's response): 27 s on 16 vCPUs (AMD EPYC).", "phonopy, phonon spectrum and thermal properties from given force constants (9 atoms): 2 s on 4 vCPUs (AMD EPYC).", "phonopy, phonon density of states from given force constants (9 atoms): 2 s on 4 vCPUs (AMD EPYC).", "Together these used 2.4 vCPU-hours."]}}